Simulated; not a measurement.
{"material": "amorphous P₀.₉B₀.₁O₂.₄ on Ge", "family": "amorphous insulators on silicon, germanium and other cubic channels", "design": {"channel": "Ge", "host": "P", "guest": "B", "share": 0.1, "nitrogen": 0}, "what": "one periodic stack of amorphous P₀.₉B₀.₁O₂.₄ and Ge(001), with two interfaces", "formula": "B4Ge88O112P36", "method": "A stack is periodic, with two abrupt interfaces on Ge(001), and has no native oxide, interlayer, hydrogen or fixed charge. The insulator has just enough extra anions to take the electrons of the faces' cut bonds. The insulator was melted and quenched between the faces by the learned potential PET-MAD, with every mass set to 25 u, under restraints that keep the channel whole, its back bonds free of anions, the anions apart and the film unpolarised. Then r²SCAN relaxed it for up to about eight steps at one k-point, with the channel's inner planes held, and lined up the two sides by the potentials at their atoms. The insulator's edges are medians over 5 cells of the glass alone, which PET-MAD quenched and r²SCAN relaxed. They are from PBE0 with 1/ε∞ of exact exchange, in one snapshot of PET-MAD's zero-point and 300 K vibrations. The channel's edges are HSE06's at r²SCAN's lattice, with the valence edge raised as spin–orbit coupling raises r²SCAN's. The code is our DFT code, but for the channel's lattice and spin–orbit shift and the glass's ε∞, which are VASP's.", "check_against_measurements": {"summary": "This method failed its check, against internal photoemission from one group on 12 channels and photoemission from seven groups on silicon. Between channels, a change in the insulator's conduction edge over the channel's valence edge was 0.68 eV off (root mean square), where 0.5 was allowed and predicting no change gives 0.70. A change of insulator was 0.69 eV off for electrons, against 0.64, and 0.87 for holes, against 0.92. Without silica, both were about twice as far off as predicting no change. Against internal photoemission, the conduction edges of insulators other than silica lay 0.5 eV too low on silicon, on average, and 0.5 eV too high on germanium. Barriers for holes were 0.7 eV too high on average, and Al₂O₃'s and HfO₂'s on silicon 0.9 to 2.3 eV too high. Nine of the alloy channels weren't compared, SiGe among them. The channel's gap, which the barrier for electrons subtracts, is unchecked, as are the density, the permittivity and the bonds.", "properties": {}}, "caveats": ["The potential feels no long-range field, and it sets where the ions near the interface end up, and so the interface's dipole. Melting eight pairs again in r²SCAN moved their mean barriers by up to 0.7 eV, and the standard errors leave that out.", "A stack has a gap if r²SCAN gives it over 0.3 eV at its one k-point. The others are averaged in, and the mean is unsound if they are the majority.", "By our own rule, a cell is partly crystallised if its cations' strongest Bragg peak is over half a perfect crystal's. Glassy ones have 0.15 to 0.4 of it, and some lie between.", "The hybrid's gaps of these glasses can miss those of real films by about 2 eV either way. Silica's is 9.9 eV against a measured 8.9 (Afanas'ev and Stesmans, 2000)."], "this_stack": {"electron_barrier_ev": 5.194, "hole_barrier_ev": 3.815, "r2scan_gap_at_one_k_point_ev": 0.348}, "mean_of_all_stacks": {"electron_barrier_ev": 4.708, "hole_barrier_ev": 4.3, "percent_with_a_gap": 60.0}, "partly_crystallised": false, "strongest_bragg_peak_of_the_cations": 0.217, "mean_atom_of_the_channel_faces": {"bonds_to_insulator_anions": 2.188, "bonds_to_insulator_cations": 0.0, "bonds_along_the_face": 0.125, "share_with_under_four_bonds": 0.0}, "largest_force_left_ev_angstrom": 0.196, "quench_ps": 13.8, "structure_from_learned_potential": {"lattice_angstrom": [[11.361, 0.0, 0.0], [0.0, 11.361, 0.0], [0.0, 0.0, 38.741]], "sites_fractional": [["Ge", 0.9973, 0.9623, 0.3651], ["Ge", 0.2723, 0.2899, 0.3738], ["Ge", 0.0157, 0.5156, 0.3583], ["Ge", 0.2254, 0.7098, 0.3672], ["Ge", 0.4738, 0.9923, 0.3645], ["Ge", 0.754, 0.2291, 0.3649], ["Ge", 0.4964, 0.4737, 0.3654], ["Ge", 0.7733, 0.7687, 0.369], ["Ge", 0.1358, 0.373, 0.3293], ["Ge", 0.362, 0.1362, 0.332], ["Ge", 0.1339, 0.8558, 0.3281], ["Ge", 0.3834, 0.6198, 0.3325], ["Ge", 0.6273, 0.3607, 0.3296], ["Ge", 0.8938, 0.1203, 0.3306], ["Ge", 0.6255, 0.8768, 0.3329], ["Ge", 0.8669, 0.6279, 0.3286], ["Ge", 0.0069, 0.2509, 0.2932], ["Ge", 0.2474, 0.0012, 0.2944], ["Ge", 0.9956, 0.7472, 0.292], ["Ge", 0.2563, 0.503, 0.2934], ["Ge", 0.4958, 0.2451, 0.2933], ["Ge", 0.7522, 0.0011, 0.2948], ["Ge", 0.5017, 0.7511, 0.2954], ["Ge", 0.7457, 0.4958, 0.2939], ["Ge", 0.125, 0.125, 0.2566], ["Ge", 0.375, 0.375, 0.2566], ["Ge", 0.125, 0.625, 0.2566], ["Ge", 0.375, 0.875, 0.2566], ["Ge", 0.625, 0.125, 0.2566], ["Ge", 0.875, 0.375, 0.2566], ["Ge", 0.625, 0.625, 0.2566], ["Ge", 0.875, 0.875, 0.2566], ["Ge", 0.0, 0.0, 0.2199], ["Ge", 0.25, 0.25, 0.2199], ["Ge", 0.0, 0.5, 0.2199], ["Ge", 0.25, 0.75, 0.2199], ["Ge", 0.5, 0.0, 0.2199], ["Ge", 0.75, 0.25, 0.2199], ["Ge", 0.5, 0.5, 0.2199], ["Ge", 0.75, 0.75, 0.2199], ["Ge", 0.125, 0.375, 0.1833], ["Ge", 0.375, 0.125, 0.1833], ["Ge", 0.125, 0.875, 0.1833], ["Ge", 0.375, 0.625, 0.1833], ["Ge", 0.625, 0.375, 0.1833], ["Ge", 0.875, 0.125, 0.1833], ["Ge", 0.625, 0.875, 0.1833], ["Ge", 0.875, 0.625, 0.1833], ["Ge", 0.0, 0.25, 0.1466], ["Ge", 0.25, 0.0, 0.1466], ["Ge", 0.0, 0.75, 0.1466], ["Ge", 0.25, 0.5, 0.1466], ["Ge", 0.5, 0.25, 0.1466], ["Ge", 0.75, 0.0, 0.1466], ["Ge", 0.5, 0.75, 0.1466], ["Ge", 0.75, 0.5, 0.1466], ["Ge", 0.125, 0.125, 0.11], ["Ge", 0.375, 0.375, 0.11], ["Ge", 0.125, 0.625, 0.11], ["Ge", 0.375, 0.875, 0.11], ["Ge", 0.625, 0.125, 0.11], ["Ge", 0.875, 0.375, 0.11], ["Ge", 0.625, 0.625, 0.11], ["Ge", 0.875, 0.875, 0.11], ["Ge", 0.9978, 0.0029, 0.0731], ["Ge", 0.2521, 0.2542, 0.0729], ["Ge", 0.9969, 0.5033, 0.0693], ["Ge", 0.2522, 0.7471, 0.0755], ["Ge", 0.5068, 0.9952, 0.0736], ["Ge", 0.7571, 0.2503, 0.0722], ["Ge", 0.5085, 0.4883, 0.0742], ["Ge", 0.7565, 0.7467, 0.0725], ["Ge", 0.1322, 0.3781, 0.0338], ["Ge", 0.3892, 0.1314, 0.0397], ["Ge", 0.1241, 0.8674, 0.0409], ["Ge", 0.3827, 0.6216, 0.0431], ["Ge", 0.6413, 0.3776, 0.0338], ["Ge", 0.8736, 0.1209, 0.0328], ["Ge", 0.6459, 0.8859, 0.0364], ["Ge", 0.8691, 0.6287, 0.0287], ["Ge", 0.0417, 0.2164, 0.9984], ["Ge", 0.2518, 0.0052, 0.0103], ["Ge", 0.9783, 0.8031, 0.9948], ["Ge", 0.2687, 0.5118, 0.9981], ["Ge", 0.5426, 0.2112, 0.0005], ["Ge", 0.756, 0.0059, 0.9862], ["Ge", 0.5306, 0.7261, 0.0093], ["Ge", 0.6742, 0.5641, 0.9912], ["O", 0.4912, 0.275, 0.9596], ["P", 0.4068, 0.8685, 0.949], ["P", 0.6215, 0.0513, 0.485], ["O", 0.4364, 0.4269, 0.9169], ["O", 0.7593, 0.5504, 0.5756], ["P", 0.8193, 0.5474, 0.5429], ["P", 0.0735, 0.6948, 0.8504], ["O", 0.925, 0.646, 0.5369], ["O", 0.1537, 0.6473, 0.5933], ["O", 0.1491, 0.9371, 0.7033], ["P", 0.3983, 0.512, 0.6467], ["O", 0.3836, 0.3916, 0.3852], ["O", 0.2282, 0.8207, 0.744], ["O", 0.4888, 0.0094, 0.4798], ["O", 0.7773, 0.7745, 0.9029], ["P", 0.2947, 0.2012, 0.4925], ["O", 0.1759, 0.9873, 0.4052], ["O", 0.0173, 0.2896, 0.4381], ["O", 0.1418, 0.6447, 0.9262], ["O", 0.5924, 0.1901, 0.8608], ["P", 0.6098, 0.6377, 0.4189], ["O", 0.8108, 0.7627, 0.8409], ["B", 0.3795, 0.0011, 0.4667], ["O", 0.0915, 0.2253, 0.5621], ["O", 0.5351, 0.561, 0.8779], ["P", 0.1819, 0.6613, 0.5525], ["O", 0.6942, 0.9633, 0.501], ["P", 0.8324, 0.7003, 0.8742], ["O", 0.5011, 0.8277, 0.6457], ["O", 0.8246, 0.9864, 0.8907], ["O", 0.1195, 0.5529, 0.5348], ["O", 0.7588, 0.4448, 0.7894], ["O", 0.1689, 0.2481, 0.4797], ["O", 0.7788, 0.2373, 0.8043], ["O", 0.6329, 0.6, 0.7571], ["O", 0.0696, 0.2364, 0.8893], ["O", 0.8264, 0.6493, 0.7891], ["O", 0.6608, 0.0728, 0.4448], ["O", 0.9472, 0.1803, 0.8398], ["O", 0.9253, 0.4535, 0.5339], ["O", 0.0056, 0.0601, 0.9214], ["O", 0.642, 0.5902, 0.8226], ["P", 0.2724, 0.8996, 0.4108], ["O", 0.3247, 0.5265, 0.8738], ["P", 0.3964, 0.7584, 0.6559], ["O", 0.6056, 0.524, 0.3952], ["O", 0.2067, 0.0246, 0.5753], ["O", 0.8398, 0.502, 0.4534], ["P", 0.1935, 0.736, 0.9519], ["O", 0.2887, 0.1879, 0.5977], ["O", 0.8212, 0.2244, 0.4846], ["P", 0.1723, 0.9551, 0.7444], ["O", 0.4394, 0.405, 0.6622], ["O", 0.2234, 0.2507, 0.4165], ["O", 0.476, 0.0459, 0.6662], ["O", 0.345, 0.9414, 0.9777], ["O", 0.5813, 0.322, 0.8061], ["O", 0.1493, 0.7828, 0.8654], ["O", 0.9236, 0.3888, 0.8641], ["P", 0.6478, 0.5344, 0.8587], ["O", 0.7604, 0.5817, 0.8771], ["O", 0.7114, 0.6518, 0.9509], ["O", 0.6119, 0.4624, 0.9561], ["O", 0.3145, 0.6154, 0.5626], ["O", 0.4576, 0.3748, 0.8566], ["P", 0.2014, 0.1628, 0.5654], ["O", 0.7294, 0.7003, 0.4084], ["O", 0.4137, 0.4673, 0.9814], ["O", 0.1052, 0.8285, 0.9626], ["P", 0.0974, 0.1661, 0.9242], ["O", 0.609, 0.1788, 0.4992], ["O", 0.003, 0.7088, 0.8169], ["P", 0.291, 0.6166, 0.604], ["O", 0.4022, 0.9922, 0.6058], ["O", 0.8816, 0.8539, 0.7899], ["P", 0.9567, 0.3096, 0.4023], ["P", 0.6964, 0.3199, 0.7819], ["O", 0.2591, 0.5273, 0.6354], ["P", 0.4882, 0.4085, 0.9526], ["P", 0.2791, 0.0507, 0.6112], ["P", 0.515, 0.9906, 0.6343], ["O", 0.9865, 0.2753, 0.7795], ["O", 0.3288, 0.8227, 0.6852], ["O", 0.6636, 0.3839, 0.4781], ["B", 0.9986, 0.5502, 0.5334], ["O", 0.0197, 0.2422, 0.3743], ["O", 0.3918, 0.2758, 0.4823], ["P", 0.2055, 0.4688, 0.8629], ["O", 0.2203, 0.134, 0.9266], ["P", 0.7144, 0.5767, 0.7848], ["P", 0.7761, 0.7664, 0.9442], ["P", 0.7207, 0.2741, 0.5034], ["P", 0.7302, 0.5016, 0.4728], ["O", 0.9866, 0.5004, 0.9475], ["P", 0.9477, 0.2664, 0.872], ["O", 0.6799, 0.1004, 0.3819], ["O", 0.1314, 0.5708, 0.8446], ["O", 0.6748, 0.2914, 0.7464], ["O", 0.3492, 0.9117, 0.4438], ["O", 0.5814, 0.2637, 0.4142], ["O", 0.359, 0.8946, 0.3785], ["O", 0.3129, 0.7415, 0.6235], ["O", 0.1747, 0.7739, 0.5353], ["O", 0.9049, 0.9391, 0.9959], ["O", 0.2897, 0.0735, 0.4762], ["O", 0.2424, 0.0497, 0.758], ["O", 0.6729, 0.4012, 0.8588], ["O", 0.4725, 0.7647, 0.9673], ["O", 0.6145, 0.0849, 0.9861], ["O", 0.5055, 0.7122, 0.4147], ["O", 0.1774, 0.448, 0.4465], ["O", 0.2957, 0.7937, 0.9321], ["O", 0.0401, 0.2487, 0.9526], ["B", 0.435, 0.4693, 0.8812], ["O", 0.4205, 0.6313, 0.6702], ["O", 0.7372, 0.5612, 0.5099], ["O", 0.9049, 0.7556, 0.9533], ["O", 0.7128, 0.8746, 0.9572], ["O", 0.9554, 0.4436, 0.3951], ["O", 0.0416, 0.94, 0.7575], ["O", 0.2073, 0.3629, 0.8424], ["O", 0.2077, 0.4597, 0.9564], ["O", 0.8881, 0.8669, 0.3824], ["O", 0.1383, 0.7056, 0.6904], ["O", 0.2848, 0.1752, 0.5323], ["O", 0.2299, 0.7699, 0.4103], ["P", 0.9752, 0.9529, 0.7938], ["O", 0.1309, 0.4542, 0.8979], ["O", 0.4877, 0.0593, 0.4065], ["P", 0.1543, 0.3226, 0.4452], ["O", 0.8263, 0.2716, 0.4049], ["P", 0.8663, 0.0762, 0.9141], ["O", 0.1439, 0.1003, 0.9939], ["O", 0.8574, 0.2077, 0.8981], ["O", 0.2343, 0.6689, 0.9842], ["O", 0.8965, 0.0676, 0.7875], ["O", 0.4708, 0.929, 0.9221], ["P", 0.2018, 0.8064, 0.7033], ["B", 0.8829, 0.7448, 0.8079], ["O", 0.9614, 0.666, 0.8791], ["O", 0.6308, 0.5878, 0.4562], ["O", 0.1096, 0.6157, 0.3783], ["O", 0.0512, 0.9581, 0.8237], ["P", 0.1063, 0.508, 0.9342], ["O", 0.4306, 0.5638, 0.6097], ["O", 0.6223, 0.9899, 0.6143], ["P", 0.5695, 0.3056, 0.847], ["P", 0.5997, 0.1362, 0.4141], ["P", 0.914, 0.199, 0.8003], ["O", 0.2165, 0.0272, 0.643], ["O", 0.7175, 0.3226, 0.5384], ["O", 0.8101, 0.0958, 0.9499]]}, "structure_after_r2scan": {"lattice_angstrom": [[11.361, 0.0, 0.0], [0.0, 11.361, 0.0], [0.0, 0.0, 38.741]], "sites_fractional": [["Ge", 0.0036, 0.9588, 0.3661], ["Ge", 0.2716, 0.2899, 0.3692], ["Ge", 0.0116, 0.5263, 0.3588], ["Ge", 0.2223, 0.7161, 0.3655], ["Ge", 0.461, 0.9962, 0.3637], ["Ge", 0.7515, 0.224, 0.3653], ["Ge", 0.4957, 0.4714, 0.3641], ["Ge", 0.7758, 0.7753, 0.3683], ["Ge", 0.1287, 0.3798, 0.33], ["Ge", 0.3656, 0.1411, 0.3291], ["Ge", 0.1329, 0.8599, 0.3261], ["Ge", 0.3823, 0.6194, 0.3328], ["Ge", 0.6307, 0.3606, 0.3296], ["Ge", 0.896, 0.1178, 0.3323], ["Ge", 0.6198, 0.8763, 0.3345], ["Ge", 0.8652, 0.6331, 0.3277], ["Ge", 0.0054, 0.2506, 0.2935], ["Ge", 0.249, 0.0028, 0.293], ["Ge", 0.9965, 0.7479, 0.291], ["Ge", 0.2543, 0.5032, 0.2932], ["Ge", 0.5003, 0.2492, 0.2919], ["Ge", 0.7514, 0.0007, 0.2957], ["Ge", 0.5006, 0.7505, 0.2952], ["Ge", 0.7468, 0.497, 0.2932], ["Ge", 0.125, 0.125, 0.2566], ["Ge", 0.375, 0.375, 0.2566], ["Ge", 0.125, 0.625, 0.2566], ["Ge", 0.375, 0.875, 0.2566], ["Ge", 0.625, 0.125, 0.2566], ["Ge", 0.875, 0.375, 0.2566], ["Ge", 0.625, 0.625, 0.2566], ["Ge", 0.875, 0.875, 0.2566], ["Ge", 0.0, 0.0, 0.2199], ["Ge", 0.25, 0.25, 0.2199], ["Ge", 0.0, 0.5, 0.2199], ["Ge", 0.25, 0.75, 0.2199], ["Ge", 0.5, 0.0, 0.2199], ["Ge", 0.75, 0.25, 0.2199], ["Ge", 0.5, 0.5, 0.2199], ["Ge", 0.75, 0.75, 0.2199], ["Ge", 0.125, 0.375, 0.1833], ["Ge", 0.375, 0.125, 0.1833], ["Ge", 0.125, 0.875, 0.1833], ["Ge", 0.375, 0.625, 0.1833], ["Ge", 0.625, 0.375, 0.1833], ["Ge", 0.875, 0.125, 0.1833], ["Ge", 0.625, 0.875, 0.1833], ["Ge", 0.875, 0.625, 0.1833], ["Ge", 0.0, 0.25, 0.1466], ["Ge", 0.25, 0.0, 0.1466], ["Ge", 0.0, 0.75, 0.1466], ["Ge", 0.25, 0.5, 0.1466], ["Ge", 0.5, 0.25, 0.1466], ["Ge", 0.75, 0.0, 0.1466], ["Ge", 0.5, 0.75, 0.1466], ["Ge", 0.75, 0.5, 0.1466], ["Ge", 0.125, 0.125, 0.11], ["Ge", 0.375, 0.375, 0.11], ["Ge", 0.125, 0.625, 0.11], ["Ge", 0.375, 0.875, 0.11], ["Ge", 0.625, 0.125, 0.11], ["Ge", 0.875, 0.375, 0.11], ["Ge", 0.625, 0.625, 0.11], ["Ge", 0.875, 0.875, 0.11], ["Ge", 0.006, 0.9986, 0.0762], ["Ge", 0.2455, 0.2565, 0.0731], ["Ge", 0.9925, 0.5052, 0.0688], ["Ge", 0.2508, 0.7455, 0.0751], ["Ge", 0.5005, 0.9988, 0.074], ["Ge", 0.7576, 0.2439, 0.0706], ["Ge", 0.5057, 0.4917, 0.0748], ["Ge", 0.7509, 0.7498, 0.0721], ["Ge", 0.1229, 0.3752, 0.0322], ["Ge", 0.378, 0.1312, 0.0404], ["Ge", 0.1242, 0.872, 0.041], ["Ge", 0.3719, 0.6136, 0.0419], ["Ge", 0.638, 0.3828, 0.0351], ["Ge", 0.8979, 0.1102, 0.0334], ["Ge", 0.6195, 0.8731, 0.0363], ["Ge", 0.8601, 0.6303, 0.0284], ["Ge", 0.0439, 0.2108, 0.9951], ["Ge", 0.248, 0.0048, 0.0094], ["Ge", 0.9602, 0.816, 0.0003], ["Ge", 0.257, 0.5055, 0.9984], ["Ge", 0.5282, 0.2282, 0.0058], ["Ge", 0.708, 0.9858, 0.9871], ["Ge", 0.5177, 0.7111, 0.0078], ["Ge", 0.671, 0.5583, 0.993], ["O", 0.4902, 0.2709, 0.9616], ["P", 0.3877, 0.8491, 0.949], ["P", 0.5894, 0.0644, 0.4846], ["O", 0.4297, 0.4098, 0.9169], ["O", 0.6766, 0.5652, 0.5773], ["P", 0.749, 0.5651, 0.5468], ["P", 0.0334, 0.6849, 0.8521], ["O", 0.8523, 0.6669, 0.5442], ["O", 0.1077, 0.7044, 0.5884], ["O", 0.0861, 0.9715, 0.6935], ["P", 0.3699, 0.5751, 0.6361], ["O", 0.3826, 0.3876, 0.3827], ["O", 0.1781, 0.8564, 0.7322], ["O", 0.4594, 0.0198, 0.474], ["O", 0.7686, 0.7689, 0.9042], ["P", 0.3019, 0.2595, 0.4858], ["O", 0.1101, 0.9753, 0.404], ["O", 0.0135, 0.3068, 0.4355], ["O", 0.1029, 0.6424, 0.9305], ["O", 0.5515, 0.1868, 0.8594], ["P", 0.6024, 0.6485, 0.4147], ["O", 0.7811, 0.7545, 0.8406], ["B", 0.347, 0.0376, 0.4655], ["O", 0.0852, 0.259, 0.5466], ["O", 0.4865, 0.5576, 0.8754], ["P", 0.1182, 0.695, 0.547], ["O", 0.651, 0.9773, 0.5046], ["P", 0.7969, 0.6886, 0.8737], ["O", 0.4606, 0.8934, 0.637], ["O", 0.7523, 0.984, 0.8901], ["O", 0.0492, 0.5792, 0.5374], ["O", 0.7074, 0.432, 0.7874], ["O", 0.1778, 0.3126, 0.4734], ["O", 0.716, 0.2196, 0.7989], ["O", 0.6052, 0.6068, 0.7556], ["O", 0.0113, 0.2205, 0.8858], ["O", 0.7977, 0.6242, 0.7918], ["O", 0.6462, 0.0786, 0.4461], ["O", 0.8714, 0.1633, 0.8397], ["O", 0.8586, 0.4748, 0.5397], ["O", 0.9441, 0.0468, 0.9189], ["O", 0.6022, 0.5869, 0.821], ["P", 0.2338, 0.9205, 0.4091], ["O", 0.2826, 0.5086, 0.8827], ["P", 0.3552, 0.8221, 0.645], ["O", 0.599, 0.5273, 0.3949], ["O", 0.234, 0.0796, 0.5564], ["O", 0.8161, 0.5292, 0.4605], ["P", 0.1658, 0.7316, 0.9551], ["O", 0.2634, 0.2373, 0.5906], ["O", 0.7853, 0.2413, 0.4857], ["P", 0.1048, 0.9805, 0.7351], ["O", 0.4199, 0.4729, 0.652], ["O", 0.2147, 0.2434, 0.4117], ["O", 0.4462, 0.1098, 0.6583], ["O", 0.3413, 0.9236, 0.9799], ["O", 0.5269, 0.3185, 0.8049], ["O", 0.0894, 0.7826, 0.8692], ["O", 0.8679, 0.3761, 0.8626], ["P", 0.6007, 0.5322, 0.857], ["O", 0.7062, 0.5849, 0.8782], ["O", 0.7301, 0.6402, 0.9532], ["O", 0.6009, 0.4646, 0.9557], ["O", 0.2547, 0.6514, 0.5543], ["O", 0.4107, 0.368, 0.8565], ["P", 0.2028, 0.2181, 0.5535], ["O", 0.7276, 0.7022, 0.4067], ["O", 0.4021, 0.4604, 0.9809], ["O", 0.0877, 0.8318, 0.966], ["P", 0.0457, 0.1441, 0.919], ["O", 0.571, 0.1929, 0.4967], ["O", 0.9724, 0.6957, 0.8169], ["P", 0.2478, 0.6712, 0.5954], ["O", 0.416, 0.0663, 0.5942], ["O", 0.8474, 0.8297, 0.7859], ["P", 0.9428, 0.3257, 0.4011], ["P", 0.6371, 0.3124, 0.7788], ["O", 0.2272, 0.5826, 0.6273], ["P", 0.4809, 0.404, 0.9529], ["P", 0.2825, 0.0946, 0.5963], ["P", 0.5026, 0.0493, 0.6296], ["O", 0.9318, 0.2506, 0.7803], ["O", 0.2818, 0.8807, 0.6746], ["O", 0.633, 0.403, 0.4753], ["B", 0.9289, 0.574, 0.5393], ["O", 0.007, 0.2633, 0.3724], ["O", 0.3992, 0.3144, 0.4681], ["P", 0.1643, 0.4605, 0.8679], ["O", 0.1641, 0.0984, 0.9175], ["P", 0.6783, 0.5685, 0.7838], ["P", 0.7616, 0.7661, 0.9453], ["P", 0.6819, 0.2928, 0.5024], ["P", 0.6972, 0.5231, 0.4743], ["O", 0.9725, 0.4883, 0.9589], ["P", 0.8866, 0.2531, 0.8707], ["O", 0.6815, 0.0921, 0.3828], ["O", 0.1081, 0.5697, 0.8481], ["O", 0.6073, 0.2912, 0.7434], ["O", 0.2889, 0.9586, 0.4433], ["O", 0.5799, 0.2619, 0.4094], ["O", 0.3095, 0.9555, 0.3774], ["O", 0.2757, 0.8004, 0.6122], ["O", 0.1052, 0.796, 0.5248], ["O", 0.8637, 0.9715, 0.0053], ["O", 0.2773, 0.1248, 0.4786], ["O", 0.159, 0.0812, 0.751], ["O", 0.6258, 0.399, 0.8569], ["O", 0.453, 0.7416, 0.9657], ["O", 0.626, 0.1087, 0.0029], ["O", 0.5049, 0.7275, 0.4048], ["O", 0.172, 0.4597, 0.4215], ["O", 0.2706, 0.7804, 0.9341], ["O", 0.0097, 0.2298, 0.9497], ["B", 0.3979, 0.4577, 0.883], ["O", 0.387, 0.6963, 0.6593], ["O", 0.6787, 0.5801, 0.5114], ["O", 0.8825, 0.8038, 0.9572], ["O", 0.6717, 0.8572, 0.9565], ["O", 0.9305, 0.459, 0.3938], ["O", 0.9772, 0.9442, 0.7486], ["O", 0.164, 0.3549, 0.8474], ["O", 0.1963, 0.4589, 0.955], ["O", 0.8898, 0.8692, 0.3833], ["O", 0.1037, 0.7444, 0.6759], ["O", 0.2981, 0.2692, 0.5262], ["O", 0.2315, 0.7855, 0.4084], ["P", 0.9286, 0.94, 0.7875], ["O", 0.0791, 0.4528, 0.9014], ["O", 0.4823, 0.0593, 0.4056], ["P", 0.1517, 0.3408, 0.4344], ["O", 0.8179, 0.2762, 0.4055], ["P", 0.8042, 0.0676, 0.9137], ["O", 0.1492, 0.0993, 0.9883], ["O", 0.8008, 0.2019, 0.8997], ["O", 0.2045, 0.6631, 0.9872], ["O", 0.8335, 0.045, 0.7877], ["O", 0.4481, 0.9106, 0.9216], ["P", 0.156, 0.8481, 0.691], ["B", 0.8526, 0.7275, 0.807], ["O", 0.9201, 0.6348, 0.8769], ["O", 0.6063, 0.6109, 0.4536], ["O", 0.0951, 0.6392, 0.3772], ["O", 0.0171, 0.949, 0.8142], ["P", 0.0807, 0.5031, 0.939], ["O", 0.3925, 0.6258, 0.5988], ["O", 0.6225, 0.0362, 0.6178], ["P", 0.5226, 0.301, 0.8457], ["P", 0.5953, 0.1342, 0.4127], ["P", 0.8501, 0.178, 0.7991], ["O", 0.2133, 0.0368, 0.6227], ["O", 0.6645, 0.3405, 0.537], ["O", 0.7572, 0.0795, 0.9508]]}, "definitions": "The barrier for holes is the channel's valence edge less the insulator's, and that for electrons is the insulator's conduction edge less the channel's. By our own rule, the glass's valence edge passes over one filled level for every 20 anions, which in oxides usually puts it 0.2 to 0.7 eV under the highest, and with nitrogen can put it further. Its conduction edge passes over up to as many empty levels that are spread over fewer than ten atoms.", "run_times": ["r²SCAN and HSE06 on the channel's crystal in our DFT code (8 atoms): 44 s on 16 vCPUs (Intel Xeon).", "melt, quench and vibrations of the glass with PET-MAD, 6 runs (109 atoms): 2,769 to 3,545 s each on 4 vCPUs (AMD EPYC).", "r²SCAN relaxation of the glass in our DFT code, 5 runs (109 atoms): 585 to 1,845 s each on 16 vCPUs (AMD EPYC, Intel Xeon).", "levels of the glass in our DFT code, once with HSE06 and twice with dielectric-dependent PBE0, 5 runs (109 atoms): 256 to 562 s each on 16 vCPUs (AMD EPYC, Intel Xeon).", "r²SCAN relaxation of the glass in our DFT code, with no result: 3,229 s on 16 vCPUs (Intel Xeon).", "melt and quench of the insulator on the channel with PET-MAD, 10 runs (240 atoms): 537 to 1,461 s each on 16 vCPUs (AMD EPYC, Intel Xeon).", "r²SCAN relaxation of the stack in our DFT code, 10 runs (240 atoms): 346 to 1,359 s each on 16 vCPUs (AMD EPYC, Intel Xeon)."]}